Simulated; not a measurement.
{"what": "The least recoil energy that knocks H off a surface, as in sputtering and in the ion step of plasma atomic layer etching", "surface": "a monolayer of MoS₂, then modified (added H: 2 in the cell, or 1.4 per nm²)", "kick": "It's given to the H atom, along the outward normal.", "series": "Other records change the material, its ending, the modifier, its coverage, the kicked atoms or the angle.", "method": "Born–Oppenheimer molecular dynamics in plane-wave PAW DFT, with r²SCAN in VASP, a cutoff of 400 eV and no dipole correction. It has Γ alone, Gaussian smearing of 0.08 eV, whose free energy it follows, and the PAW files H, Mo and S.", "search": "The kicked atoms are given one common velocity, and the rest start still, at 0 K. Velocity Verlet moves them on VASP's forces, with no thermostat and a time step that keeps each move under about 0.1 Å. As bonds stretch, the electrons are solved again from spin-polarised starts, and a lower state is taken. A trial near the threshold then goes back to about where that state became the lower. The energy that it still gains is added to the outward motion of the kicked atoms and their ligands. A trial ends once the leading atom has turned back, or has come clear, with whatever it carries, by 2.5 Å more than the covalent radii's sum and at least 4 Å, or by 0.8 Å less once it's over the whole slab and pulled by under 0.2 eV/Å. One that does neither in 1.6 ps or 700 steps, or that nears the slab's next image, counts as not leaving. One that is clear counts as leaving if it has energy to spare. That is its kinetic energy along the normal, less the binding that remains and the numerical drift of the total energy, of which a hot molecule, or one with atoms that weren't kicked, is charged only its rise's share. The binding comes from the slab and the fragment calculated apart, each neutral and as it stands. Kicks are tried until one that takes it off and one that doesn't lie within 6%. That assumes that a stronger kick never does less, which can fail where the atom runs into others or can take them with it. Where that seemed likely, a weaker kick was tried too.", "limits": "This is one site and one direction, and counts only the first flight. What leaves is taken to be neutral, and the electrons stay in their lowest state that was found. Their total spin is free to change, which a real flight may be too quick for, and would then cost more. There are no vibrations, which would spread the threshold, and no spin–orbit coupling, which would lower it for a heavy open-shell atom. It isn't the ion energy at which sputtering begins, since an ion passes on only part of its energy, and that has to be turned outwards.", "check_against_measurements": "Three thresholds in r²SCAN were checked against electron-beam damage. A threshold's largest part is the energy to free an atom, which was checked by 24 elements' cohesive energies, without zero-point or spin–orbit terms. In r²SCAN those are a mean of 0.36 eV (6%) off, and the differences between elements 0.51 eV (25%), of which 94% have the right sign. The three thresholds meet the marks that were set beforehand, and those differences miss theirs, of 20%. Neither check has a surface of this sort, so it's unchecked.", "slab": "Mo₁₆H₂S₃₂, over 140 Å². The sheet has the bulk crystal's lattice, and hangs free. The modified layer is the lowest, in r²SCAN+rVV10 in our DFT code, of those that learned potentials proposed after 9,135 trial structures. A plasma leaves a layer that is less ordered, and often thicker. Its lattice is r²SCAN+rVV10's, from our DFT code. Its free atoms were relaxed in r²SCAN in VASP, to a largest force of 0.04 eV/Å.", "threshold_in_r²SCAN": {"eV": 1.19, "between_eV": [1.174, 1.239], "found": "where the spare energy vanishes, by interpolation", "the_H_leaves_just_above_it_as": "H", "ratio_to_the_frozen_removal_energy": 1.04}, "the_kicked_atoms": {"about": "In r²SCAN, before the kick. Bonds are judged by distance, up to 1.25 times the covalent radii's sum, but none is counted between a compound's cations, and only one for an H on a non-metal. Bader's charges scatter by about 0.1 e between like atoms.", "kicked_mass_Da": 1.0, "depth_of_the_H_under_the_highest_atom_Å": 0.0, "bonds_to_the_rest_Å": {"H–S": [1.4]}, "Bader_charges_e": {"the_kicked_H": 0.02, "mean_of_the_atoms_that_hold_it": {"S": -0.4}}, "the_slab's_gap_on_these_k_points_eV": 0.79}, "frozen_removal_energy": {"about": "The energy to take the kicked atoms far away with every atom frozen, theirs and the slab's, as single points on the r²SCAN structure. The slab and the free atoms are each neutral, and each the lowest that a few starting spins led to. The other methods start from r²SCAN's electronic states, and only rVV10 has long-range dispersion. Nothing relaxes, so it's more than a desorption energy.", "eV": {"r²SCAN": 1.14, "r²SCAN+rVV10": 1.18, "PBEsol": 1.34, "RPBE": 1.04, "HSE06": 1.09}, "the_methods": "agree that it costs energy", "spread_eV": 0.3, "spread_%_of_r²SCAN's": 26.6, "moments_in_r²SCAN_μB": {"free H": 1, "the slab that is left": 1.0}}, "trials_in_r²SCAN": [{"kick_eV": 1.174, "outcome": "H comes clear, but would fall back", "after_fs": 46, "steps_calculated": 33, "highest_rise_Å": 2.02, "kinetic_energy_along_the_normal_eV": 0.02, "binding_that_remains_eV": 0.04, "spare_eV": -0.01, "gained_by_changes_of_spin_state_eV": 0.01, "drift_of_the_total_energy_%_of_the_kick": -0.5}, {"kick_eV": 1.239, "outcome": "H leaves", "after_fs": 33, "steps_calculated": 30, "highest_rise_Å": 2.09, "kinetic_energy_along_the_normal_eV": 0.08, "binding_that_remains_eV": 0.03, "spare_eV": 0.05, "gained_by_changes_of_spin_state_eV": 0.01, "drift_of_the_total_energy_%_of_the_kick": -0.3}, {"kick_eV": 1.9, "outcome": "H leaves", "after_fs": 15, "steps_calculated": 26, "highest_rise_Å": 2.12, "kinetic_energy_along_the_normal_eV": 0.75, "binding_that_remains_eV": 0.03, "spare_eV": 0.73, "gained_by_changes_of_spin_state_eV": 0.03, "drift_of_the_total_energy_%_of_the_kick": -0.2}], "the_slowest_flight_that_left": {"about": "In r²SCAN, after the kick of 1.239 eV. The rise, the kinetic energy and the pull are along the normal, for the centre of mass of the kicked atoms with any ligands that hung on them, less any that have broken away. Their moment is that within the PAW spheres, which hold only part of it.", "columns": ["fs", "rise_Å", "kinetic_energy_eV", "the_cell's_potential_energy_eV", "pull_back_eV_per_Å", "moment_μB"], "rows": [[3.93, 0.52, 0.56, 0.65, 1.4, 0.15], [10.21, 1.01, 0.2, 0.99, 0.31, 0.32], [20.59, 1.56, 0.11, 1.02, 0.09, 0.36], [31.17, 2.01, 0.08, 0.97, 0.05, 0.38]], "hardest_pull_eV_per_Å": 1.82, "at_a_rise_of_Å": 0.44, "as_H_comes_clear": {"angle_from_the_normal_deg": 33, "kinetic_energy_of_its_sideways_motion_eV": 0.04, "kinetic_energy_of_the_slab_eV": 0.15, "largest_move_of_an_atom_of_the_slab_Å": 0.11}}, "least_energy_of_a_particle_that_could_give_the_kick": {"about": "By the kinematics of one elastic head-on collision, from the r²SCAN threshold. They hold only for one direct hit from behind the atom, as by an electron that has crossed a thin foil, and aren't thresholds for a plasma's ions.", "an_ion_eV": {"He": 1.85, "Ne": 6.56, "Ar": 12.4, "Kr": 25.3, "Xe": 39.3}, "an_electron_keV": 0.546}, "tests_of_the_method": {"The frozen removal energy in r²SCAN on a shifted 2×2 mesh": {"eV": 1.13, "difference_eV": -0.01, "difference_%": -1.0}}, "structure": {"about": "In Å, with atoms counted from 0.", "cell": [[12.693, 0.0, 0.0], [-6.346, 10.992, 0.0], [0.0, 0.0, 18.3]], "symbols": ["S", "S", "S", "S", "S", "S", "S", "S", "S", "S", "S", "S", "S", "S", "S", "S", "Mo", "Mo", "Mo", "Mo", "Mo", "Mo", "Mo", "Mo", "Mo", "Mo", "Mo", "Mo", "Mo", "Mo", "Mo", "Mo", "S", "S", "S", "S", "S", "S", "S", "S", "S", "S", "S", "S", "S", "S", "S", "S", "H", "H"], "positions": [[1.587, 0.913, 1.997], [-0.001, 3.667, 2.006], [-1.579, 6.405, 2.009], [-3.176, 9.155, 1.99], [4.767, 0.919, 2.006], [3.174, 3.667, 2.006], [1.587, 6.405, 2.005], [0.01, 9.161, 2.007], [7.934, 0.945, 2.027], [6.32, 3.681, 2.027], [4.753, 6.406, 2.009], [3.164, 9.161, 2.006], [11.099, 0.92, 2.007], [9.545, 3.681, 2.029], [7.933, 6.392, 1.979], [6.35, 9.155, 1.99], [0.006, 1.829, 3.558], [-1.563, 4.576, 3.594], [-3.165, 7.328, 3.545], [-4.759, 10.07, 3.553], [3.168, 1.829, 3.558], [1.587, 4.571, 3.565], [0.007, 7.325, 3.565], [-1.594, 10.065, 3.55], [6.325, 1.851, 3.584], [4.736, 4.577, 3.592], [3.167, 7.325, 3.565], [1.587, 10.085, 3.567], [9.542, 1.852, 3.586], [7.932, 4.571, 3.516], [6.339, 7.328, 3.545], [4.767, 10.065, 3.55], [1.587, 0.909, 5.113], [0.017, 3.651, 5.133], [-1.587, 6.436, 5.124], [-3.178, 9.152, 5.111], [4.742, 0.894, 5.112], [3.158, 3.651, 5.133], [1.587, 6.404, 5.121], [-0.002, 9.161, 5.112], [7.933, 0.915, 5.133], [6.24, 3.618, 5.227], [4.76, 6.436, 5.124], [3.175, 9.161, 5.112], [11.125, 0.893, 5.112], [9.63, 3.616, 5.236], [7.933, 6.401, 5.069], [6.351, 9.152, 5.111], [5.443, 3.203, 6.295], [10.442, 3.192, 6.289]], "held_atoms": [], "kicked_atoms": [48], "direction_of_the_kick": [0, 0, 1], "moves_of_over_0.2_Å_by_the_end_of_the_trial_at_1.239_eV": {"H 48": [0.72, 0.42, 2.09]}}, "run_times": ["r²SCAN relaxation in VASP (50 atoms): 594 s on 16 vCPUs (AMD EPYC).", "single point in VASP (r²SCAN), 7 runs (49 to 50 atoms): 95 to 487 s each on 16 vCPUs (AMD EPYC, Intel Xeon).", "single points of a free atom or molecule in VASP, in several spin states (r²SCAN) (1 atoms): 19 s on 16 vCPUs (Intel Xeon).", "a leg of a r²SCAN trajectory in VASP, 3 runs (50 atoms): 1,903 to 2,301 s each on 16 vCPUs (AMD EPYC, Intel Xeon).", "single points in VASP (r²SCAN, r²SCAN+rVV10, PBEsol, RPBE), 2 runs (49 to 50 atoms): 103 to 272 s each on 16 vCPUs (AMD EPYC, Intel Xeon).", "single points of a free atom or molecule in VASP, in several spin states (r²SCAN, r²SCAN+rVV10, PBEsol, RPBE) (1 atoms): 44 s on 16 vCPUs (Intel Xeon).", "r²SCAN single point in VASP, with Bader's charges by critic2 (50 atoms): 136 s on 16 vCPUs (AMD EPYC).", "single points in VASP (r²SCAN, HSE06), 2 runs (49 to 50 atoms): 267 to 385 s each on 16 vCPUs (Intel Xeon).", "single points of a free atom or molecule in VASP, in several spin states (r²SCAN, HSE06) (1 atoms): 64 s on 16 vCPUs (AMD EPYC)."]}